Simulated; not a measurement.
{"material": "amorphous Al₆₇Si₂₁Y₁₂ oxide", "family": "amorphous high-κ oxides", "design": {"base": "Al", "second": "Y", "second_percent": 12, "third": "Si", "third_percent": 21, "fourth": null, "fourth_percent": 0, "nitrogen": 0}, "nominal_atomic_percent": {"Al": 25.72, "O": 61.61, "Si": 8.06, "Y": 4.61}, "method": "The learned potential PET-MAD-S 1.6 cooled 6 melts of about 99 atoms (starting temperature 3500 to 4200 K) at 77 to 93 K/ps, with its pressure corrected to DFT's, to 45% of their starting temperature, and then to 300 K in a few ps. r²SCAN+rVV10 then relaxed each glass's atoms and volume at 0 K. Springs kept the hot anions from pairing. So fast a quench leaves more disorder than a real glass has, and the composition may really crystallise or unmix. VASP then calculated the cells in r²SCAN+rVV10 at one k-point, without spin. A cell counts as relaxed if no force is over 0.15 eV/Å. A learned potential proposes how the ions follow a strain or a field, and directions in which it slides are pinned. That can leave one cell's modulus a fifth too high. The moduli are Voigt's averages, an upper bound. Neighbours are counted within 1.32 times the cation's usual distance to its three nearest anions, and their means are over the cations. The mean bond length averages each kind of bond's median. The formation energy is from the elements' crystals and molecules, whose runs had their own cutoff and k-meshes, with no correction. The electrons' responses are plain r²SCAN's. The spectrum is of independent electrons on a finer mesh, with the empty bands raised by HSE06's shift. Tauc's line is fitted where α is 30,000 to 200,000 per cm, and no gap is given where it ends well below the cells' lowest transitions. The index is at 633 nm, from ε∞ in a finite field, with that spectrum's dispersion.", "check_against_measurements": {"summary": "Against measurements on dense films and bulk glasses of oxides and oxynitrides, this method's mean error, and its root-mean-square error in a change, were: density 1% low and 5% (45 cases); Young's modulus 18% low and 21% (29 cases); index 1% high and 3% (34 cases); dielectric constant κ 3% low and 37% (76 cases); Tauc gap 13% low and 23% (31 cases, and 1 with no value). Over amorphous materials of all sorts, they were 1% high and 2% for 50 bond lengths, and 1% high and 13% for 53 coordination numbers. No formation energy or thermal conductivity was compared.", "properties": {"density": {"bar": "met", "least_change_taken_as_resolved": "12%"}, "Young's modulus": {"bar": "missed, with an error in a change of 21% (23% among films), against a bar of 11% and 64% for predicting no change", "least_change_taken_as_resolved": "26%"}, "refractive index": {"bar": "missed, with an error in a change of 4.1% among films, against a bar of 3.5% and 19% for predicting no change", "least_change_taken_as_resolved": "7%"}, "dielectric constant κ": {"bar": "missed, with an error in a change of 37% (45% among films), against a bar of 15% and 90% for predicting no change", "least_change_taken_as_resolved": "57%"}, "Tauc gap": {"bar": "missed, with an error in a change of 23%, against a bar of 9% and 39% for predicting no change", "least_change_taken_as_resolved": "26%"}, "mean bond length": {"bar": "missed, with an error in a change of 2.7% among films, against a bar of 2% and 22% for predicting no change", "least_change_taken_as_resolved": "4%"}, "mean coordination number": {"bar": "missed, with an error in a change of 13% (15% among films), against a bar of 10% and 69% for predicting no change", "least_change_taken_as_resolved": "17%"}}}, "density_g_per_cm3": {"mean": 3.256, "standard_error": 0.036, "cells": 6}, "youngs_modulus_gpa": {"mean": 123.393, "standard_error": 3.473, "cells": 6}, "refractive_index": {"mean": 1.673, "standard_error": 0.01, "cells": 4}, "static_dielectric_constant": {"mean": 8.427, "standard_error": 0.305, "cells": 4}, "tauc_gap_ev": {"mean": 6.193, "standard_error": 0.065, "cells": 4}, "mean_coordination": {"mean": 4.68, "standard_error": 0.047, "cells": 6}, "mean_bond_length_angstrom": {"mean": 1.857, "standard_error": 0.006, "cells": 6}, "formation_energy_ev_per_atom": {"mean": -3.232, "standard_error": 0.009, "cells": 6}, "reuss_lower_bound_on_youngs_modulus_gpa": 110.063, "neighbours": {"Al": {"O": {"number": 4.542, "median_distance_angstrom": 1.802}}, "O": {"Al": {"number": 1.899, "median_distance_angstrom": 1.802}, "Si": {"number": 0.53, "median_distance_angstrom": 1.63}, "Y": {"number": 0.486, "median_distance_angstrom": 2.317}}, "Si": {"O": {"number": 4.042, "median_distance_angstrom": 1.63}}, "Y": {"O": {"number": 6.593, "median_distance_angstrom": 2.317}}}, "spectrum": {"note": "Near and below the gap it includes the defect states that so fast a quench leaves.", "photon_energy_ev": [5.2, 5.7, 6.2, 6.7, 7.2, 7.7, 8.2, 8.7, 9.2], "epsilon_2": [0.0, 0.006, 0.039, 0.126, 0.286, 0.582, 0.976, 1.361, 1.701]}, "notes_on_the_results": {"remarks": ["HSE06's highest filled and lowest empty levels at Γ, which may be a defect's, lie 5.88, 5.47, 5.59, 5.46 eV apart in the cells. It puts the six levels on each side of the gap 1.21 eV further apart, on average, than r²SCAN does.", "Tauc's line is fitted to the cells' mean r²SCAN spectrum of independent electrons, raised by that much, where α is 30,000 to 200,000 cm⁻¹. α first reaches 10,000 cm⁻¹ at 6.40 eV and 100,000 cm⁻¹ at 7.65 eV.", "The cells' own indices are 1.683, 1.693, 1.645, 1.669, and those cells' mean density is 3.262 g/cm³."]}, "run_times": ["melt and quench on the learned potential PET-MAD-S 1.6 (with VASP's single points, to correct its pressure), 6 runs (99 atoms): 5,146 to 5,903 s each on 4 vCPUs (AMD EPYC).", "r²SCAN+rVV10 relaxation in VASP, 6 runs (99 atoms): 184 to 387 s each on 16 vCPUs (AMD EPYC, Intel Xeon).", "r²SCAN response to a field in VASP, 4 runs (99 atoms): 647 to 1,257 s each on 16 vCPUs (AMD EPYC, Intel Xeon).", "r²SCAN+rVV10 force constants in VASP, 4 runs (99 atoms): 446 to 618 s each on 16 vCPUs (AMD EPYC, Intel Xeon).", "r²SCAN+rVV10 elastic constants in VASP, 6 runs (99 atoms): 542 to 1,363 s each on 16 vCPUs (AMD EPYC, Intel Xeon).", "HSE06 levels in VASP, 4 runs (99 atoms): 88 to 236 s each on 16 vCPUs (AMD EPYC, Intel Xeon).", "r²SCAN optical spectrum in VASP, 4 runs (99 atoms): 543 to 859 s each on 16 vCPUs (AMD EPYC)."]}